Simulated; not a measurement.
{"formula": "Na2UZr2Se6", "space_group": "C2/m", "property": "band gap", "method": {"name": "HSE06, without phonons or spin–orbit coupling", "program": "dft", "known_error": "In our tests HSE06 left no gap in two magnets that are measured to have one of about 1 eV or more."}, "notes": ["The calculation keeps the crystal's symmetry, so it could miss a gap that needs orbitals or charges to order, or atoms to pair.", "The remaining notes are on the crystal's structure and ground state.", "A partly filled 5f shell has several states in r²SCAN, and a calculation can end in one that is up to 0.1 eV per atom above the lowest, with another gap and another ranking of the magnetic orders. In our tests, r²SCAN's volumes for metals with moments on uranium ran from 4% too small to 7% too large.", "DFT can miss strong correlation in the 5f bands of uranium, so the real states at the Fermi level may be quite different.", "r²SCAN+rVV10 can give a metal moments that are too large, or that the real one lacks, and can choose the wrong order."], "caution": "The crystal's structure or ground state is in some doubt; see the notes after the results.", "values": {"band_gap_eV": 0.0}, "structure": {"cell": {"a": 6.756, "b": 11.813, "c": 7.335, "beta": 107.57}, "sites": [["Na", "4g", 0, 0.1617, 0], ["U", "2c", 0, 0, 0.5], ["Zr", "4h", 0, 0.3334, 0.5], ["Se", "4i", 0.2781, 0, 0.2682], ["Se", "8j", 0.2499, 0.1748, 0.7303]], "relaxed_in": "r²SCAN+rVV10", "starting_structure": "a calculated one from the Alexandria database"}, "ground_state": {"method": "r²SCAN+rVV10", "program": "dft", "energy_above_hull_meV_per_atom": 30, "band_gap_eV": 0.0, "band_gap_with_spin_orbit_eV": 0.0, "magnetic_order": "antiferromagnetic"}, "notes_on_the_results": {"notes": ["The remaining notes are on the crystal's structure and ground state.", "The ground state's moments on uranium are the spins alone, without the orbital moments that spin–orbit coupling brings. The real moments on uranium, and their order, may be quite different, and in many such metals they vanish."]}, "run_times": {"this_property": ["HSE06 single point with band energies, 2 runs (22 atoms, 30 k-points, bands at 11 k-points, spin-polarised): 26 to 30 min each on 32 vCPUs (Intel Xeon).", "PBEsol+U single point, 3 runs (22 atoms, 9 k-points, spin-polarised): 31 to 67 s each on 4 vCPUs (Intel Xeon), summing to 2.5 min.", "PBEsol+U search for the lowest filling of the orbitals (22 atoms, 9 k-points, spin-polarised, light settings): 79 s on 4 vCPUs (Intel Xeon).", "HSE06 single point with band energies, with its SCF unconverged, 4 runs (22 atoms, 30 k-points, bands at 11 k-points, spin-polarised): 4.9 to 14 min each on 32 vCPUs, summing to 34 min.", "Together these used 48 vCPU-hours."]}}